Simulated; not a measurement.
{"formula": "ZnRuO4", "space_group": "P2/c", "property": "surface energy and work function", "of": {"face": "(0 0 1)", "termination": "O, with O at 0.87 Å beneath it as cut"}, "method": {"name": "r²SCAN on a slab", "program": "dft", "known_error": "In our r²SCAN tests on four faces of Fe and Ni, work functions were 0.25 to 1.0 eV too low, and Fe's mean surface energy matched measurement; other magnets' are untested."}, "notes": ["The slab was started in the crystal's magnetic order, and no other was tried at the face.", "The surface stress is rough: in our test on one face of a metal, it went from 0.8 to 1.9 N/m with the mesh and the thickness.", "The moments are sizes, for each element's outermost atoms, however deep those lie. Each is within a sphere whose radius is about 0.4 of its atom's shortest bond, so a change in that bond at the face changes the value by that alone.", "The cut isn't flat, but goes round some atoms.", "The cut breaks 15.8 Zn–O (2.01 to 2.06 Å) and 7.9 Ru–O (2.02 Å) bonds per nm², for the two new faces together.", "The slab is bare and stoichiometric. A learned potential (PET-OMat) chose its cut and starting positions, from which r²SCAN relaxed it. A reconstruction may have been missed, and no other thickness was tried.", "The remaining notes are on the crystal's structure and ground state.", "r²SCAN can choose the wrong magnetic order, or give one to a crystal that really has none."], "caution": "Some of these results are doubtful; see the notes after them.", "values": {"surface_energy_J_per_m2": 0.96, "work_function_eV": 6.44, "tensile_surface_stress_averaged_over_directions_N_per_m": -0.9, "outer_atoms_move_out_from_slab_middle_A": {"O": -0.21}, "moment_within_spheres_of_topmost_atoms_μB": {"Ru": 0.44}, "their_moment_within_spheres_in_the_crystal_μB": {"Ru": 0.8}}, "structure": {"cell": {"a": 4.575, "b": 5.546, "c": 5.027, "beta": 92.31}, "sites": [["Zn", "2e", 0, 0.1709, 0.25], ["Ru", "2f", 0.5, 0.6625, 0.25], ["O", "4g", 0.2374, 0.1314, 0.6033], ["O", "4g", 0.2838, 0.3869, 0.0706]], "relaxed_in": "r²SCAN", "starting_structure": "a calculated one from the Open Quantum Materials Database", "slab": {"atoms": 48, "thickness_A": 20.1, "surface_cell": {"a": 4.57, "b": 5.55, "gamma": 90.2}}}, "ground_state": {"method": "r²SCAN", "program": "dft", "energy_above_hull_meV_per_atom": 45, "magnetic_order": "antiferromagnetic"}, "notes_on_the_results": {"notes": ["Relaxing moves O atoms by up to 1.3 Å, so the values are of a face that has rearranged, and may no longer end as it was cut.", "Another cut of this face gives 0.94 J/m².", "The remaining notes are on the crystal's structure and ground state.", "In its magnetic order, a distortion strains the crystal by up to 0.2% and shifts atoms by up to 0.01 Å, which is averaged out in the structure that is given.", "Without a U, the gap in r²SCAN of a compound with moments on an open d shell can be several times too narrow.", "The ground state leaves out spin–orbit coupling, which is strong on Ru, and can change or remove the moments, and with them the order and any gap."]}, "run_times": {"this_property": ["The learned potential PET-OMat, first guess at the structure, which DFT may not use (24 atoms): 8 s on 4 vCPUs (Intel Xeon).", "The learned potential PET-OMat, screening and relaxations of candidate slabs, 4 runs: from 2.3 min (at most 96 atoms, 1 face) to 8.3 min (at most 96 atoms, 12 faces) on 16 vCPUs (AMD EPYC), summing to 17 min.", "r²SCAN relaxation in a fixed cell, 5 runs (spin-polarised, cell with vacuum): from 2.2 min (48 atoms, 56 k-points, 7 steps) to 4.1 min (72 atoms, 20 k-points, 9 steps) on 16 vCPUs (AMD EPYC), summing to 16 min.", "r²SCAN single point, 6 runs (spin-polarised): from 1.9 min (48 atoms, 72 k-points, cell with vacuum) to 4.6 min (72 atoms, 48 k-points, cell with vacuum) on 16 vCPUs (AMD EPYC), summing to 20 min.", "r²SCAN single point, 2 runs (24 atoms, spin-polarised): 79 s (912 k-points) and 1.7 min (864 k-points) on 16 vCPUs.", "Together these used 15 vCPU-hours.", "These runs were for 5 cuts of its faces together."]}}